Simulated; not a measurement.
{"formula": "C7H16AgN3O4", "space_group": "P-1", "property": "electric field gradients and quadrupole couplings", "method": {"name": "r²SCAN+rVV10", "program": "dft", "known_error": "In our tests on 74 crystals, 83 quadrupole couplings of various elements lay typically 10% from the measured ones, and within 25% four times in five, though small ones can be far off."}, "notes": ["The gradients are for atoms at rest. Vzz is the tensor's principal value of largest size. A coupling is the size of eQVzz/h, for the isotope's tabulated quadrupole moment Q (Stone, IAEA, INDC(NDS)-0833, 2021). A site's number counts its element's sites in the structure's order.", "Our tests had no ²H, and no ¹⁴N in a molecule. Where water or a CH₃, NH₃ or NH₄ group turns, a measured coupling is an average, and can be far smaller.", "The remaining notes are on the crystal's structure and ground state.", "r²SCAN+rVV10 puts Cu's and Ag's filled d levels too high, so such a compound's gap is typically 0.6 to 1.1 eV too narrow, and can close."], "caution": "Some of these results are doubtful; see the notes after them.", "structure": {"cell": {"a": 7.242, "b": 8.474, "c": 8.77, "alpha": 110.83, "beta": 99.31, "gamma": 92.28}, "sites": [["Ag", "2i", 0.2491, 0.457, 0.2173], ["C", "2i", 0.0127, 0.2518, 0.8138], ["C", "2i", 0.0401, 0.7609, 0.3658], ["C", "2i", 0.1018, 0.3466, 0.5917], ["C", "2i", 0.2136, 0.211, 0.852], ["C", "2i", 0.3053, 0.3167, 0.6408], ["C", "2i", 0.3339, 0.1217, 0.3746], ["C", "2i", 0.3494, 0.3328, 0.821], ["O", "2i", 0.0797, 0.8293, 0.8322], ["O", "2i", 0.3297, 0.7225, 0.7473], ["O", "2i", 0.3388, 0.8623, 0.0096], ["O", "2i", 0.351, 0.1519, 0.5464], ["N", "2i", 0.2284, 0.7023, 0.3961], ["N", "2i", 0.2488, 0.8049, 0.8633], ["N", "2i", 0.2614, 0.2208, 0.0258], ["H", "2i", 0.0036, 0.3835, 0.8956], ["H", "2i", 0.047, 0.894, 0.4482], ["H", "2i", 0.0863, 0.8292, 0.1571], ["H", "2i", 0.0675, 0.3262, 0.4595], ["H", "2i", 0.0897, 0.481, 0.6602], ["H", "2i", 0.1721, 0.1333, 0.0406], ["H", "2i", 0.1868, 0.0958, 0.3112], ["H", "2i", 0.2264, 0.0812, 0.7698], ["H", "2i", 0.2544, 0.7038, 0.5153], ["H", "2i", 0.331, 0.7866, 0.3927], ["H", "2i", 0.3362, 0.4636, 0.9006], ["H", "2i", 0.3945, 0.1861, 0.0445], ["H", "2i", 0.4097, 0.013, 0.3211], ["H", "2i", 0.3968, 0.4123, 0.6213], ["H", "2i", 0.3986, 0.2313, 0.356], ["H", "2i", 0.4943, 0.3065, 0.8526]], "relaxed_in": "r²SCAN+rVV10", "starting_structure": "a measured one from the Crystallography Open Database"}, "values": {"sites": {"Ag": {"Vzz_1e21_V_per_m2": -26.9, "asymmetry": 0.08}, "C1": {"Vzz_1e21_V_per_m2": -0.75, "asymmetry": 0.57}, "C2": {"Vzz_1e21_V_per_m2": 2.78, "asymmetry": 0.18}, "C3": {"Vzz_1e21_V_per_m2": -0.66, "asymmetry": 0.74}, "C4": {"Vzz_1e21_V_per_m2": 2.58, "asymmetry": 0.24}, "C5": {"Vzz_1e21_V_per_m2": 3.67, "asymmetry": 0.12}, "C6": {"Vzz_1e21_V_per_m2": 4.04, "asymmetry": 0.07}, "C7": {"Vzz_1e21_V_per_m2": -0.5, "asymmetry": 0.44}, "O1": {"Vzz_1e21_V_per_m2": 21.5, "asymmetry": 0.89, "isotope": "17O", "quadrupole_coupling_size_MHz": 13.3, "highest_NQR_line_MHz": 3.58}, "O2": {"Vzz_1e21_V_per_m2": 21.7, "asymmetry": 0.79, "isotope": "17O", "quadrupole_coupling_size_MHz": 13.5, "highest_NQR_line_MHz": 3.68}, "O3": {"Vzz_1e21_V_per_m2": 21.4, "asymmetry": 0.88, "isotope": "17O", "quadrupole_coupling_size_MHz": 13.2, "highest_NQR_line_MHz": 3.57}, "O4": {"Vzz_1e21_V_per_m2": -18.1, "asymmetry": 0.94, "isotope": "17O", "quadrupole_coupling_size_MHz": 11.2, "highest_NQR_line_MHz": 2.99}, "N1": {"Vzz_1e21_V_per_m2": -5.06, "asymmetry": 0.49, "Vzz_axis": "at 67° to the line to its nearest atom, an H", "isotope": "14N", "quadrupole_coupling_size_MHz": 2.5, "highest_NQR_line_MHz": 2.18}, "N2": {"Vzz_1e21_V_per_m2": -0.26, "asymmetry": 0.75, "Vzz_axis": "at 89° to its shortest bond (to O)", "isotope": "14N", "quadrupole_coupling_size_MHz": 0.13, "highest_NQR_line_MHz": 0.122}, "N3": {"Vzz_1e21_V_per_m2": -4.89, "asymmetry": 0.57, "Vzz_axis": "at 62° to the line to its nearest atom, an H", "isotope": "14N", "quadrupole_coupling_size_MHz": 2.42, "highest_NQR_line_MHz": 2.16}, "H1": {"Vzz_1e21_V_per_m2": 2.62, "asymmetry": 0.03, "isotope": "2H", "quadrupole_coupling_size_MHz": 0.181, "highest_NQR_line_MHz": 0.138}, "H2": {"Vzz_1e21_V_per_m2": 2.67, "asymmetry": 0.04, "isotope": "2H", "quadrupole_coupling_size_MHz": 0.184, "highest_NQR_line_MHz": 0.14}, "H3": {"Vzz_1e21_V_per_m2": 2.64, "asymmetry": 0.03, "isotope": "2H", "quadrupole_coupling_size_MHz": 0.182, "highest_NQR_line_MHz": 0.138}, "H4": {"Vzz_1e21_V_per_m2": 2.63, "asymmetry": 0.03, "isotope": "2H", "quadrupole_coupling_size_MHz": 0.182, "highest_NQR_line_MHz": 0.138}, "H5": {"Vzz_1e21_V_per_m2": 2.65, "asymmetry": 0.02, "isotope": "2H", "quadrupole_coupling_size_MHz": 0.183, "highest_NQR_line_MHz": 0.138}, "H6": {"Vzz_1e21_V_per_m2": 3.34, "asymmetry": 0.1, "isotope": "2H", "quadrupole_coupling_size_MHz": 0.231, "highest_NQR_line_MHz": 0.179}, "H7": {"Vzz_1e21_V_per_m2": 2.66, "asymmetry": 0.08, "isotope": "2H", "quadrupole_coupling_size_MHz": 0.184, "highest_NQR_line_MHz": 0.141}, "H8": {"Vzz_1e21_V_per_m2": 2.61, "asymmetry": 0.05, "isotope": "2H", "quadrupole_coupling_size_MHz": 0.181, "highest_NQR_line_MHz": 0.138}, "H9": {"Vzz_1e21_V_per_m2": 2.98, "asymmetry": 0.11, "isotope": "2H", "quadrupole_coupling_size_MHz": 0.206, "highest_NQR_line_MHz": 0.16}, "H10": {"Vzz_1e21_V_per_m2": 3.34, "asymmetry": 0.08, "isotope": "2H", "quadrupole_coupling_size_MHz": 0.23, "highest_NQR_line_MHz": 0.178}, "H11": {"Vzz_1e21_V_per_m2": 2.68, "asymmetry": 0.01, "isotope": "2H", "quadrupole_coupling_size_MHz": 0.185, "highest_NQR_line_MHz": 0.14}, "H12": {"Vzz_1e21_V_per_m2": 3.14, "asymmetry": 0.09, "isotope": "2H", "quadrupole_coupling_size_MHz": 0.217, "highest_NQR_line_MHz": 0.168}, "H13": {"Vzz_1e21_V_per_m2": 2.75, "asymmetry": 0.07, "isotope": "2H", "quadrupole_coupling_size_MHz": 0.19, "highest_NQR_line_MHz": 0.146}, "H14": {"Vzz_1e21_V_per_m2": 2.52, "asymmetry": 0.04, "isotope": "2H", "quadrupole_coupling_size_MHz": 0.174, "highest_NQR_line_MHz": 0.133}, "H15": {"Vzz_1e21_V_per_m2": 2.62, "asymmetry": 0.1, "isotope": "2H", "quadrupole_coupling_size_MHz": 0.181, "highest_NQR_line_MHz": 0.14}, "H16": {"Vzz_1e21_V_per_m2": 2.68, "asymmetry": 0.02, "isotope": "2H", "quadrupole_coupling_size_MHz": 0.186, "highest_NQR_line_MHz": 0.14}}}, "ground_state": {"method": "r²SCAN+rVV10", "program": "dft", "energy_above_hull_meV_per_atom": 281, "magnetic_order": "none"}, "notes_on_the_results": {"notes": ["By Löwdin's projections, N1's p orbital along the axis of Vzz holds 1.64 electrons, and the two across it 1.29 each on average; N2's p orbital along the axis of Vzz holds 1.17 electrons, and the two across it 0.98 each on average; N3's p orbital along the axis of Vzz holds 1.63 electrons, and the two across it 1.29 each on average. These counts move charge from anions to cations, so they compare only between sites with like neighbours, and to about 0.03 electron. In our tests such counts followed large changes of a gradient, but not always those of about 10%.", "Where the asymmetry is near 1, Vzz's sign and axis say little.", "The remaining notes are on the crystal's structure and ground state.", "Its volume ends 6% smaller than in the measured structure from which it began. The calculation leaves out thermal and zero-point expansion."]}, "run_times": {"this_property": ["r²SCAN+rVV10 single point with electric field gradients (62 atoms, 96 k-points): 30 s on 16 vCPUs (AMD EPYC).", "r²SCAN+rVV10 single point (62 atoms, 96 k-points): 42 s on 16 vCPUs (AMD EPYC).", "Together these used 19 vCPU-minutes."]}}